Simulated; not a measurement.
{"formula": "YbAuCd", "space_group": "Pnma", "property": "relaxed structure and formation energy", "method": {"name": "r²SCAN", "program": "our DFT code", "known_error": "On alloys and other crystals with few anions or none in our tests, it missed measured formation enthalpies by 0.05 eV per atom and volumes by 1.5% on average. Its competing phases and elements may have used any of our builds. Put on one zero, their energies agreed within 0.13 meV per atom in nine of ten, but about one magnetic run in fifty ended in another state."}, "notes": ["A learned potential took the relaxation's first steps, and DFT finished it. No distortion of lower symmetry was looked for, except any that an order of spins or orbitals brings, so the crystal may be unstable against one.", "The hull is built from a list of measured and predicted phases of these elements, in the same method. Most of those were relaxed by a learned potential and then loosely by DFT, which in a few left the potential's cell as it was.", "In our tests the cohesive energies of 22 transition metals missed by 0.4 eV per atom on average, and a compound carries its elements' errors in proportion.", "The states at the Fermi level are averaged over about 0.1 eV.", "The formation energy is relative to fcc Yb, fcc Au and hcp Cd.", "r²SCAN binds trivalent Yb too weakly, by about 0.6 eV for each Yb atom beyond its usual error, and divalent YbCl₂ by 0.4, in our tests against measurement. It also puts Yb's filled 4f levels too high, which narrows the gap of a compound of divalent Yb or closes it."], "caution": "Some of these results are doubtful; see the notes after them.", "structure": {"cell": {"a": 7.258, "b": 4.298, "c": 8.79}, "sites": [["Yb", "4c", 0.0482, 0.25, 0.1806], ["Au", "4c", 0.2415, 0.25, 0.8688], ["Cd", "4c", 0.1387, 0.25, 0.558]], "relaxed_in": "r²SCAN", "before_relaxation": {"source": "a measured one from the Crystallography Open Database", "space_group": "Pnma", "cell": {"a": 7.316, "b": 4.329, "c": 8.758}, "sites": [["Yb", "4c", 0.0433, 0.25, 0.1799], ["Au", "4c", 0.2498, 0.25, 0.869], ["Cd", "4c", 0.1398, 0.25, 0.5595]]}}, "values": {"formation_energy_eV_per_atom": -0.713, "energy_above_hull_meV_per_atom": 0, "cohesive_energy_eV_per_atom": 2.88, "band_gap_eV": 0.0, "states_at_fermi_level_per_eV_per_atom": 0.72, "unenhanced_sommerfeld_coefficient_mJ_per_K2_per_mol_of_atoms": 1.69, "density_g_per_cm3": 11.69, "volume_Å3_per_atom": 22.85, "magnetic_order": "none", "formation_energy_with_spin_orbit_eV_per_atom": -0.733, "band_gap_with_spin_orbit_eV": 0.0, "states_at_fermi_level_with_spin_orbit_per_eV_per_atom": null, "dimensions_of_bonding": 3, "is_polar": false, "nearest_neighbours_Å": {"Au–Cd": 2.83, "Yb–Au": 3.04}, "neighbours": {"Yb": "5 Au (2 at 3.04, 1 at 3.08 and 2 at 3.11 Å) and 6 Cd at 3.31 to 3.64 Å", "Au": "4 Cd (1 at 2.83, 2 at 2.85 and 1 at 2.95 Å) and 5 Yb (2 at 3.04, 1 at 3.08 and 2 at 3.11 Å)", "Cd": "4 Au (1 at 2.83, 2 at 2.85 and 1 at 2.95 Å), 2 Cd at 3.12 Å and 6 Yb at 3.31 to 3.64 Å [distorted cuboctahedron]"}, "shortest_distances_of_other_pairs_Å": {"Yb–Yb": 3.83}, "lowest_mixture_of_other_formulas": [{"formula": "Yb2Au2Cd", "space_group": "P4/mbm", "share_of_atoms": 0.556, "formation_energy_eV_per_atom": -0.8, "structure_is_by_analogy": true}, {"formula": "YbAuCd2", "space_group": "Cmcm", "share_of_atoms": 0.444, "formation_energy_eV_per_atom": -0.534, "structure_is_from": "OQMD"}], "energy_above_that_mixture_meV_per_atom": -31}, "measured": ["Measured at an unlisted temperature: a = 7.316 Å, b = 4.329 Å and c = 8.758 Å (Mishra et al., Zeitschrift für anorganische und allgemeine Chemie, 2001; COD 1510081). The relaxed volume is 1.1% smaller. In the measured cell, the relaxed fractional coordinates put every atom within 0.07 Å of its measured place.", "Measured: volume 23.12 Å³/atom (diffraction)."], "notes_on_the_results": {"notes": ["The values with spin–orbit coupling rest on a further run, with no atom moved. All the others leave it out. In our tests on six compounds, our DFT code and VASP differed by 0.01 eV per atom on average in the coupling's effect on the formation energy. The states vary steeply with energy near the Fermi level, so their average can be far from the density at that level itself.", "Another structure of this formula, one built by analogy with a form of TmAuCd, in space group P-62m, lies 3 meV per atom above the crystal, which counts as a tie, and has nearly the same volume.", "The relaxed crystal is itself among the listed phases, one from the Materials Project, and the Materials Project or the COD lists a sample in its space group.", "No lower state came from starting with parallel or opposed spins."]}, "run_times": {"relaxation_and_ground_state": ["Our DFT code, r²SCAN single point, 8 runs (12 atoms): from 20 s (120 k-points, light settings) to 50 s (120 k-points, spin-polarised, light settings) on 4 vCPUs (AMD EPYC), summing to 4.3 min.", "Our DFT code, r²SCAN single point, 4 runs: from 14 s (12 atoms, 320 k-points) to 39 s (24 atoms, 72 k-points, spin-polarised, light settings) on 16 vCPUs (AMD EPYC), summing to 1.8 min.", "Our DFT code, r²SCAN relaxation, 2 runs (12 atoms, 5 steps): 20 s (144 k-points) and 30 s (320 k-points) on 16 vCPUs (AMD EPYC).", "Our DFT code, r²SCAN single point with band energies (12 atoms, 168 k-points, bands at 174 k-points): 26 s on 16 vCPUs (AMD EPYC).", "Our DFT code, r²SCAN single point with density of states (12 atoms, 72 k-points, 576-point k-mesh for the density of states): 15 s on 16 vCPUs (AMD EPYC).", "Our DFT code, r²SCAN+SOC single point with density of states (12 atoms, 72 k-points, 576-point k-mesh for the density of states): 55 s on 16 vCPUs (AMD EPYC).", "Together these used 85 vCPU-minutes."]}}